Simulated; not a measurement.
{"formula": "C2H6CsNO4S2", "space_group": "P2_1/c", "property": "Bader charges", "method": {"name": "r²SCAN+rVV10, with Bader's analysis of the density", "program": "our DFT code", "known_error": "In our tests on over 100 crystals, our DFT code's and VASP's mean charges of an element differed by 0.01 e in the median, and by about 0.3 e at most, in perchlorates, where our DFT code's match a calculation with all the electrons."}, "notes": ["A Bader charge is not an oxidation state: in a salt it's usually smaller, and in an alloy it also counts how the atoms share the space.", "Our own script averages the atoms' charges, and gives any maximum of the density on a bond between two like atoms of a non-metal or metalloid to those atoms.", "The remaining notes are on the crystal's structure and ground state.", "The gap in r²SCAN+rVV10 is typically 20 to 30% too narrow, by our tests."], "structure": {"cell": {"a": 8.23, "b": 10.515, "c": 10.56, "beta": 118.25}, "sites": [["Cs", "4e", 0.2171, 0.0188, 0.4122], ["C", "4e", 0.1005, 0.674, 0.4354], ["C", "4e", 0.4652, 0.1221, 0.133], ["O", "4e", 0.0066, 0.6459, 0.6364], ["O", "4e", 0.1186, 0.6442, 0.108], ["O", "4e", 0.3246, 0.1737, 0.6813], ["O", "4e", 0.492, 0.6853, 0.1147], ["N", "4e", 0.3388, 0.6707, 0.722], ["H", "4e", 0.0315, 0.2157, 0.1407], ["H", "4e", 0.0979, 0.5705, 0.4284], ["H", "4e", 0.2121, 0.7127, 0.4192], ["H", "4e", 0.3411, 0.0687, 0.1109], ["H", "4e", 0.4137, 0.5611, 0.315], ["H", "4e", 0.4529, 0.1652, 0.0349], ["S", "4e", 0.1371, 0.7178, 0.6087], ["S", "4e", 0.5142, 0.7457, 0.2468]], "relaxed_in": "r²SCAN+rVV10", "starting_structure": "a measured one from the Crystallography Open Database"}, "values": {"mean_charges_e": {"Cs": 0.92, "C": -0.21, "O": -1.41, "N": -1.76, "H": 0.09, "S": 3.17}, "mean_basin_volumes_Å3": {"Cs": 35.3, "C": 11.1, "O": 18.1, "N": 16.7, "H": 6.3, "S": 5.5}}, "ground_state": {"method": "r²SCAN+rVV10", "program": "our DFT code", "energy_above_hull_meV_per_atom": 210, "magnetic_order": "none"}, "notes_on_the_results": {"notes": ["The basins leave out 3% of the cell, where the density is under 0.001 electrons per bohr³."]}, "run_times": {"this_property": ["Our DFT code, r²SCAN+rVV10 single point with Bader charges (64 atoms, 48 k-points): 58 s on 16 vCPUs (AMD EPYC)."]}}